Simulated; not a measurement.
{"material": "anatase TiO₂ with 1 C for Ti in 8 formula units, stress-free", "wanted": "its permittivity, soft modes and gap, as a capacitor's dielectric", "series": ["anatase TiO₂ with 1 M for Ti in 8 formula units, stress-free: M changes", "anatase TiO₂ with n times 1 C for Ti, in the lowest arrangement found, stress-free: the share changes", "anatase TiO₂ with n times 1 C for Ti, with its cations in a quasi-random order, stress-free: the share changes"], "method": "Plane-wave PAW DFT in VASP 6.6.1 (a patched build, r10), at 0 K and without spin, in a neutral periodic cell, Ti₇CO₁₆. It has a cutoff of 600 eV, mostly the GW potentials, a correction for Pulay stress, and 8 k-points, moved a quarter of a step off Γ. The learned potential PET-MAD searched for distortions from 34 shaken starts, and PBEsol relaxed its lowest minimum. Each functional relaxed the atoms and the lattice itself, and went on downhill wherever a vibration at Γ was unstable, alone or with a strain, whose stiffness was taken from the learned potential. So only distortions with this cell's period were tried. Force constants are by central differences: along all 69 directions in PBEsol, and along the soft and polar ones (16 in r²SCAN+rVV10 and 18 in the LDA) in the others, with PBEsol's between the rest. Optical permittivities and Born charges are by perturbation theory, which VASP doesn't have for meta-GGAs. So each permittivity that is labelled r²SCAN+rVV10 has that functional's structure and forces, but PBEsol's optical part and Born charges on that structure. For fields of 1 MV/cm, the atoms are relaxed at fixed strain under the field's forces on their zero-field Born charges, with the symmetry that the field leaves. Gaps are on a finer mesh through Γ. A hybrid's is for the r²SCAN+rVV10 structure, as PBEsol's gap there plus the hybrid's change from it on a coarse mesh. The dielectric-dependent hybrid is PBE0 with its share of exact exchange set to 1 over PBEsol's mean optical permittivity there.", "definitions": "Permittivities are relative and at fixed strain, for one domain with classical ions at 0 K, and have no part from moving walls, hopping defects or carriers. a, b and c are the conventional axes of the ideal anatase structure, as this cell deforms them. Where it shears them, values along a, b and c are along the three perpendicular directions that lie nearest to them. A mean is a third of the trace. A numerical range is for every force constant being 0.1 eV/Å² stiffer or softer, and a permittivity is given as over a value where a direction that carries a dipole is too flat to resolve. The permittivity between two fields is the change in electric displacement over the change in field, each applied to the relaxed cell. An axis's soft mode is the lowest transverse vibration that gives at least a tenth of the ions' permittivity along it, or else the one that gives most. Where several give about a tenth, a slight change in the forces can change which that is. A negative frequency is an imaginary one. A polar distortion is one that allows a polarisation which the ions on their ideal sites wouldn't, and may be only a dopant's off-centring. Shifts are from the nearest ideal sites, less the anions' mean shift. Their polarisation has no part from the electrons, and includes that of the atoms that move around a dopant or vacancy, which isn't ferroelectricity. Space groups hold within 0.012 Å, and coordinations are Hoppe's effective ones. A cell's framework is the bonds of the cations on Ti's sites, up to 1.3 times each one's mean length. The cell counts as its phase while it keeps most of the ideal framework's bonds, gains few others, and keeps roughly its shape, so it may be tilted, distorted, or rebuilt around a dopant.", "known_errors": ["Against measurements, where the first method is judged by marks that were set beforehand. In these checks alone, a cell with any polar distortion counts as having a 1/ε of 0, since none of the measured crystals is ferroelectric.", "1/ε of rutile, anatase, SnO₂ and GeO₂ at room temperature, in r²SCAN+rVV10, PBEsol and the LDA: 7 values are off by a mean 27%, 31% and 21%, or with signs −23%, −31% and −19% (mark 20%). That misses.", "1/ε of rutile, titanates and BaZrO₃ under 50 K, in r²SCAN+rVV10, PBEsol and the LDA: 6 values are off by a mean 32%, 49% and 31%, or with signs −27%, −49% and −2.7% (mark 20%). That misses.", "1/ε between undoped oxides or their axes, in r²SCAN+rVV10, PBEsol and the LDA: 20 changes are off by 23%, 24% and 26% of their mean size (mark 50%); the sign is right in 20, 20 and 20 of 20 (mark 80%). That passes. Scored again afterwards, with each polar cell's own permittivity: 20 changes are off by 24%, 26% and 26% of their mean size; the sign is right in 20, 19 and 20 of 20.", "1/ε with doping or alloying, in rutile, perovskites and MgO, where Al in rutile has only a sign, in r²SCAN+rVV10, PBEsol and the LDA: 7 changes are off by 132%, 122% and 136% of their mean size (mark 50%); the sign is right in 8, 5 and 7 of 10 (mark 80%). That misses. Scored again afterwards, with each polar cell's own permittivity: 7 changes are off by 62%, 72% and 63% of their mean size; the sign is right in 8, 6 and 7 of 10.", "SrTiO₃'s permittivity between ±1 MV/cm at room temperature, from a fit that is probably extrapolated, and which of two directions in rutile a field lowers more, in r²SCAN+rVV10, PBEsol and the LDA: 1 value is off by 39%, 54% and 17%, or with signs 39%, 54% and 17% (mark 30%); the sign is right in 1, 1 and 1 of 1 (mark 100%). That misses.", "Undoped oxides' soft modes at room temperature, in r²SCAN+rVV10, PBEsol and the LDA: 11 values are off by a mean 17%, 27% and 15%, or with signs −14%, −27% and −9% (mark 15%). That misses.", "Undoped oxides' lattice constants at room temperature, in r²SCAN+rVV10, PBEsol and the LDA: 12 values are off by a mean 0.2%, 0.3% and 1.2%, or with signs −0.2%, −0.3% and −1.2% (mark 0.5%). That passes.", "Undoped oxides' optical permittivity, which for the first method is PBEsol's on its structure, in r²SCAN+rVV10, PBEsol and the LDA: 7 values are off by a mean 15%, 16% and 15%, or with signs 15%, 16% and 15% (mark 10%). That misses.", "Undoped oxides' gaps, mostly optical ones, in HSE06, the dielectric-dependent hybrid, r²SCAN+rVV10, PBEsol and the LDA: 18 values are off by a mean 8%, 6%, 29%, 42% and 40%, or with signs −2.6%, 3.0%, −29%, −42% and −40% (mark 10%); 11 changes are off by 38%, 20%, 38%, 48% and 43% of their mean size (mark 50%); the sign is right in 10, 11, 10, 9 and 10 of 11 (mark 80%). That passes.", "A ferroelectric cell's permittivity is that of one frozen domain. So a dopant or strain that makes it more polar can lower it here, and yet raise it at room temperature, by bringing the Curie point nearer. No such permittivity has a check against measurements.", "A finer k-mesh moved a soft mode's force constant by up to 0.1 eV/Å² in rutile, anatase and SrTiO₃, which is about 3% of a permittivity of 100, and 30% of one of 1,000. Equivalent axes can differ by as much. Four cases were repeated whole on finer meshes, which moved their gaps by under 1%.", "In the first 63 repeats in Quantum ESPRESSO, with other potentials, PBEsol's 1/ε differed by a median 3%. Soft crystals differed more: KTaO₃'s permittivity was about 330 here and 2,500 there, and BaO's 109 and 75.", "A doped cell is one arrangement, and not an average over them. So the arrangement, and the cell's shape, can decide the sign of a change, and of a trend with the share.", "The learned potential slightly favours polar forms. Of the first 135 cells that were searched again from another seed, two ended lower, by 1 and 4 meV per formula unit. "], "doubts": ["Some of these results are doubtful; see the notes after them."], "static_permittivity_along_a_b_c": {"r²SCAN+rVV10": [41.0, 34.6, 21.8], "PBEsol": [44.4, 36.7, 22.9], "LDA": [37.9, 34.5, 21.4]}, "mean_static_permittivity": {"r²SCAN+rVV10": 32.5, "PBEsol": 34.7, "LDA": 31.3}, "principal_static_permittivities": {"r²SCAN+rVV10": [20.9, 35.0, 41.4], "PBEsol": [22.0, 37.4, 44.7], "LDA": [20.6, 35.0, 38.3]}, "optical_permittivity_along_a_b_c": {"PBEsol on the r²SCAN+rVV10 structure": [5.56, 6.12, 5.49], "PBEsol": [5.51, 6.1, 5.48], "LDA": [5.64, 6.23, 5.54]}, "along a (the most polarisable axis in PBEsol)": {"static_permittivity's_numerical_range": {"r²SCAN+rVV10": [40.0, 42.2], "PBEsol": [43.2, 45.9], "LDA": [37.1, 38.8]}, "permittivity_between_fields_of_±1_MV_per_cm": {"r²SCAN+rVV10": 41.1, "PBEsol": 44.5, "LDA": 37.7}, "polarisation_gained_in_each_field_uC_per_cm2": {"r²SCAN+rVV10": [3.71, 3.39], "PBEsol": [4.17, 3.54], "LDA": [3.34, 3.15]}, "energy_stored_in_each_field_J_per_cm3": {"r²SCAN+rVV10": [1.88, 1.66], "PBEsol": [2.12, 1.72], "LDA": [1.67, 1.55]}}, "soft_mode_along_a_b_c_per_cm": {"r²SCAN+rVV10": [136, 242, 284], "PBEsol": [115, 232, 273], "LDA": [252, 280, 280]}, "its_share_of_the_ions'_permittivity": {"r²SCAN+rVV10": [0.14, 0.11, 0.23], "PBEsol": [0.11, 0.11, 0.24], "LDA": [0.13, 0.19, 0.12]}, "the_cell's_lowest_and_highest_optical_vibration_per_cm": {"PBEsol": [56, 1517]}, "gap_eV": {"r²SCAN+rVV10": 2.5, "PBEsol": 2.1, "LDA": 2.08, "HSE06": 3.63, "dielectric-dependent hybrid": 3.69}, "dielectric-dependent_hybrid's_share_of_exact_exchange": 0.175, "space_group": {"r²SCAN+rVV10": "P1, with a polar distortion", "PBEsol": "P1, with a polar distortion", "LDA": "P1, with a polar distortion"}, "a_b_c_A": {"r²SCAN+rVV10": [3.819, 3.761, 9.485], "PBEsol": [3.824, 3.76, 9.529], "LDA": [3.781, 3.724, 9.416]}, "angles_deg": {"r²SCAN+rVV10": [91.4, 90.4, 89.4], "PBEsol": [91.6, 90.3, 89.5], "LDA": [91.4, 90.5, 89.5]}, "volume_per_formula_unit_A3": {"r²SCAN+rVV10": 34.05, "PBEsol": 34.24, "LDA": 33.13}, "mean_polar_shift_of_Ti_along_a_b_c_A": {"r²SCAN+rVV10": [0.014, 0.014, -0.024], "PBEsol": [0.011, 0.015, -0.022], "LDA": [0.013, 0.011, -0.029]}, "polarisation_of_the_ions'_shifts_by_formal_charges_uC_per_cm2": {"r²SCAN+rVV10": 32.0, "PBEsol": 31.7, "LDA": 32.6}, "what_explains_them_in_r²SCAN+rVV10": {"by_element": {"Ti": {"mean_bond_A": 1.916, "shortest_bond_A": 1.757, "coordination": 5.2, "largest_shift_A": 0.2, "mean_PBEsol_born_charge_along_a_b_c_e": [5.53, 6.21, 5.3]}, "C": {"mean_bond_A": 1.284, "shortest_bond_A": 1.254, "coordination": 3.0, "largest_shift_A": 1.15, "mean_PBEsol_born_charge_along_a_b_c_e": [2.95, 1.94, 3.08]}, "O": {"largest_shift_A": 0.46, "mean_PBEsol_born_charge_along_a_b_c_e": [-2.6, -2.84, -2.51]}}, "framework's_bonds": {"ideal": 48, "lost": 3, "new": 0}, "valence_edge": {"over_the_mean_potential_at_the_oxygen_cores_eV": 122.72, "elements'_shares": {"O": 0.95, "Ti": 0.05}}, "conduction_edge": {"over_the_mean_potential_at_the_oxygen_cores_eV": 125.22, "elements'_shares": {"Ti": 0.97}}}, "changes": {"from": "anatase TiO₂, stress-free", "1000 over the mean static permittivity": {"r²SCAN+rVV10": 9.8, "PBEsol": 9.5, "LDA": 9.6, "methods_agree_on_the_sign": "yes"}, "the permittivity between fields of ±1 MV/cm along the most polarisable axis": {"r²SCAN+rVV10": -16.2, "PBEsol": -18.1, "LDA": -15.4, "methods_agree_on_the_sign": "yes"}, "the gap, in eV": {"r²SCAN+rVV10": -0.05, "PBEsol": -0.04, "LDA": -0.03, "HSE06": -0.06, "dielectric-dependent hybrid": 0.19, "methods_agree_on_the_sign": "no"}}, "r²SCAN+rVV10_structure": {"cell_A": [[3.838, 3.78, -0.059], [3.799, -3.741, 0.035], [0.03, 0.117, -9.485]], "fractional_positions": {"Ti": "0.0131 0.4851 0.4941; 0.2584 0.2397 0.2571; 0.0096 0.0035 0.0019; 0.2295 0.7416 0.7324; 0.7438 0.2643 0.7660; 0.7374 0.7657 0.2370; 0.4743 0.5081 0.0057", "C": "0.6698 0.9742 0.5599", "O": "0.9596 0.5062 0.3025; 0.9703 0.5021 0.7129; 0.0143 0.0088 0.7896; 0.5076 0.0187 0.2546; 0.2221 0.2775 0.0381; 0.2478 0.2612 0.4543; 0.5552 0.9552 0.6832; 0.0066 0.9965 0.2067; 0.2098 0.7471 0.5435; 0.2712 0.7778 0.9538; 0.4682 0.4731 0.7846; 0.7559 0.1963 0.5415; 0.7632 0.7409 0.0378; 0.7065 0.7915 0.4771; 0.7309 0.2440 0.9603; 0.4749 0.5207 0.2056"}}, "notes_on_the_results": {"doubts": ["In r²SCAN+rVV10, PBEsol and the LDA the cell is polar, so its permittivity may be a frozen ferroelectric's, and far from that at room temperature."]}, "run_times": ["a search with the learned potential PET-MAD (24 atoms): 77 s on 16 vCPUs (Intel Xeon).", "PBEsol relaxation in VASP, 2 runs (24 atoms): 117 to 199 s each on 16 vCPUs (AMD EPYC).", "PBEsol forces on displaced atoms in VASP, 6 runs (24 atoms): 803 to 1,456 s each on 16 vCPUs (AMD EPYC, Intel Xeon).", "r²SCAN+rVV10 relaxation in VASP (24 atoms): 1,044 s on 16 vCPUs (AMD EPYC).", "PBEsol permittivity and Born charges by perturbation theory in VASP, 2 runs (24 atoms): 484 to 585 s each on 16 vCPUs (Intel Xeon).", "r²SCAN+rVV10 forces on displaced atoms in VASP, 5 runs (24 atoms): 588 to 1,568 s each on 16 vCPUs (AMD EPYC, Intel Xeon).", "r²SCAN+rVV10 relaxation under constant forces in VASP, 2 runs (24 atoms): 777 to 862 s each on 16 vCPUs (AMD EPYC).", "r²SCAN+rVV10 levels on a fine mesh in VASP (24 atoms): 423 s on 16 vCPUs (AMD EPYC).", "PBEsol relaxation under constant forces in VASP, 2 runs (24 atoms): 213 to 271 s each on 16 vCPUs (AMD EPYC, Intel Xeon).", "PBEsol levels on a fine mesh in VASP, 2 runs (24 atoms): 182 to 238 s each on 16 vCPUs (Intel Xeon).", "LDA relaxation in VASP (24 atoms): 144 s on 16 vCPUs (Intel Xeon).", "LDA forces on displaced atoms in VASP, 2 runs (24 atoms): 362 to 1,087 s each on 16 vCPUs (AMD EPYC).", "LDA permittivity and Born charges by perturbation theory in VASP (24 atoms): 497 s on 16 vCPUs (AMD EPYC).", "LDA relaxation under constant forces in VASP, 2 runs (24 atoms): 100 to 151 s each on 16 vCPUs (AMD EPYC).", "LDA levels on a fine mesh in VASP (24 atoms): 266 s on 16 vCPUs (AMD EPYC).", "HSE06 single point in VASP (24 atoms): 669 s on 32 vCPUs (AMD EPYC).", "dielectric-dependent hybrid single point in VASP (24 atoms): 689 s on 32 vCPUs (AMD EPYC)."]}